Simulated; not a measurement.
{"formula": "Ba3Al2Si2", "space_group": "Immm", "property": "vacancy", "of": {"defect": "Si vacancy", "charge": 0}, "method": {"name": "r²SCAN supercell, relaxed in a fixed cell", "program": "dft", "known_error": "In 25 pure metals the vacancy's energy was 0.3 eV from the measured one on average and up to 1.1 eV off; no alloy or metallic compound was checked, and of magnetic compounds only two oxides, whose O vacancies were 0.3 and 0.9 eV too high."}, "notes": ["It is in a supercell of 56 atoms that repeats every 10.0 Å.", "Its cell was run without spin, so no moment was looked for.", "In the compound the chemical potential of Si is at most its element's, and wherever it is lower, the vacancy costs less by as much."], "caution": "The crystal's structure or ground state is in some doubt; see the notes after the results.", "structure": {"cell": {"a": 4.309, "b": 5.149, "c": 19.971}, "sites": [["Ba", "2a", 0, 0, 0], ["Ba", "4j", 0.5, 0, 0.1846], ["Al", "4i", 0, 0, 0.4348], ["Si", "4j", 0.5, 0, 0.3667]], "relaxed_in": "r²SCAN", "starting_structure": "a measured one from the Crystallography Open Database"}, "values": {"formation_energy_with_its_atom_put_in_its_element_eV": 2.3, "the_same_with_no_atom_moved_eV": 2.38, "element_as": "Si (space group Fd-3m)", "change_of_net_moment_muB": null}, "ground_state": {"method": "r²SCAN", "program": "dft", "energy_above_hull_meV_per_atom": 0, "magnetic_order": "none"}, "notes_on_the_results": {"notes": ["Relaxing moves the nearest atoms: 2 Al by 0.05 Å outwards.", "A learned potential (PET-OMat) gave DFT its first guess, and found no other low minimum by pushing the atoms around this vacancy.", "The remaining notes are on the crystal's structure and ground state.", "Its volume ends 6% larger than in the measured structure from which it began, which is beyond the usual error."]}, "run_times": {"this_property": ["The learned potential PET-OMat, relaxations of a supercell with a vacancy (55 atoms, 1 defect position): 35 s on 16 vCPUs (AMD EPYC).", "r²SCAN relaxation in a fixed cell, 2 runs (8 k-points, 4 steps): 20 s (56 atoms) and 22 s (55 atoms) on 16 vCPUs (AMD EPYC).", "r²SCAN single point, 3 runs: from 14 s (55 atoms, 8 k-points) to 83 s (55 atoms, 108 k-points) on 16 vCPUs (AMD EPYC), summing to 2.0 min.", "r²SCAN single point (7 atoms, 64 k-points): 7 s on 4 vCPUs (AMD EPYC).", "Together these used 53 vCPU-minutes.", "Its runs, timed or not, include those on the perfect crystal, but not any shared ones behind its element's energy."]}}